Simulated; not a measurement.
{"formula": "Sr2ZnO3", "space_group": "Pnma", "property": "Seebeck coefficient against doping and temperature", "of": {"carriers": "electrons"}, "method": {"name": "Boltzmann equation at a constant relaxation time, on HSE06's bands with spin–orbit coupling, as our own script fitted them to its levels and r²SCAN's", "program": "The DFT code and BoltzTraP2 26.3.1", "known_error": "In our only tests with gaps over 1 eV in r²SCAN, on three oxides and TiCoSb, whose gaps reach 2.2 eV, it fell short of all 14 measured coefficients, typically by a third. Our checks add no k-points between the lines that a note describes, so a value can occasionally be off by several times what they show, above all where many bands cross near an edge, as in a supercell."}, "notes": ["Each mass is that of one parabolic band with as many electrons and the same conductivity or Seebeck coefficient.", "The values without an axis are for grains of all orientations side by side.", "While one sign of carrier conducts, the coefficient depends on how the relaxation time changes with energy, and not on its length. The second set of values has scattering in proportion to the density of states, which in doped crystals missed measurements by more, nearly always falling short, and sometimes had the wrong sign.", "The highest power factor is sought among the dopings of 10¹⁷ to 10²¹ per cm³ that give the coefficient the carriers' own sign, and leave the Fermi level within 0.5 eV of the gap.", "Doping only moves the Fermi level in the static crystal's bands, which is crude at 10²¹ per cm³. Phonon drag and polarons are left out, and whether the crystal can be so doped or so heated isn't calculated.", "The remaining notes are on the crystal's structure and ground state.", "The gap in r²SCAN is typically 20 to 30% too narrow, by our tests."], "caution": "Some of these results are doubtful; see the notes after them.", "structure": {"cell": {"a": 7.222, "b": 3.485, "c": 13.917}, "sites": [["Sr", "4c", 0.0912, 0.25, 0.2175], ["Sr", "4c", 0.2196, 0.25, 0.9514], ["Zn", "4c", 0.1121, 0.25, 0.6248], ["O", "4c", 0.0197, 0.25, 0.4], ["O", "4c", 0.1655, 0.25, 0.7667], ["O", "4c", 0.363, 0.25, 0.5711]], "relaxed_in": "r²SCAN", "starting_structure": "a guess, made by putting other elements into another crystal's structure, and relaxing or resizing it with learned potentials"}, "values": {"net_doping_per_cm3": [1e+18, 1e+19, 1e+20, 1e+21], "seebeck_coefficient_microvolt_per_K": {"300 K": [-356, -170, -48, null], "600 K": [-446, -252, -93, null], "900 K": [-500, -304, -130, null]}, "seebeck_coefficient_with_scattering_by_density_of_states_microvolt_per_K": {"300 K": [-311, -132, -29, null], "600 K": [-398, -207, -60, null], "900 K": [-450, -255, -88, null]}, "seebeck_coefficient_by_axis_microvolt_per_K": {"a": {"300 K": [-356, -170, -48, null], "600 K": [-446, -252, -93, null], "900 K": [-499, -304, -129, null]}, "b": {"300 K": [-356, -171, -49, null], "600 K": [-446, -253, -93, null], "900 K": [-500, -305, -130, null]}, "c": {"300 K": [-356, -170, -48, null], "600 K": [-446, -252, -93, null], "900 K": [-500, -304, -130, null]}}, "conductivity_over_relaxation_time_1e18_per_ohm_m_s": {"300 K": [0.081, 0.8, 7.5, null], "600 K": [0.079, 0.78, 7.4, null], "900 K": [0.076, 0.76, 7.2, null]}, "conductivity_over_relaxation_time_by_axis_1e18_per_ohm_m_s": {"a": {"300 K": [0.078, 0.77, 7.2, null], "600 K": [0.076, 0.75, 7.1, null], "900 K": [0.073, 0.73, 6.9, null]}, "b": {"300 K": [0.089, 0.89, 8.3, null], "600 K": [0.087, 0.86, 8.2, null], "900 K": [0.084, 0.84, 8.1, null]}, "c": {"300 K": [0.076, 0.75, 7.0, null], "600 K": [0.073, 0.73, 6.9, null], "900 K": [0.071, 0.71, 6.7, null]}}, "fermi_level_above_the_conduction_band_bottom_eV": {"300 K": [-0.04, 0.04, 0.22, null], "600 K": [-0.14, -0.01, 0.21, null], "900 K": [-0.26, -0.07, 0.19, null]}, "conductivity_mass_in_electron_masses": {"300 K": [0.35, 0.35, 0.38, null], "600 K": [0.36, 0.36, 0.38, null], "900 K": [0.37, 0.37, 0.39, null]}, "seebeck_mass_in_electron_masses": {"300 K": [0.34, 0.34, 0.35, null], "600 K": [0.35, 0.35, 0.36, null], "900 K": [0.35, 0.35, 0.36, null]}, "highest_power_factor_over_relaxation_time_1e10_W_per_m_K2_s": {"300 K": 2.4, "600 K": 6.7, "900 K": 12}, "doping_at_that_power_factor_per_cm3": {"300 K": 2e+19, "600 K": 5e+19, "900 K": 9e+19}, "seebeck_coefficient_at_that_power_factor_microvolt_per_K": {"300 K": -133, "600 K": -133, "900 K": -135}, "gap_of_these_bands_eV": 4.29}, "ground_state": {"method": "r²SCAN", "program": "dft", "energy_above_hull_meV_per_atom": 6, "magnetic_order": "none"}, "notes_on_the_results": {"notes": ["The bands are r²SCAN's, corrected by a fit to HSE06's own levels at 38 k-points. Near the edges the fit misses a point that is left out of it by about 3 meV, on average.", "The bands have a gap of 4.29 eV, against a gap of 3.28 eV in r²SCAN with spin–orbit coupling.", "The sums count the calculated bands' states within 1.2 eV of the band edges, with BoltzTraP2's limit on the Fermi function's argument (fd._FD_XMAX) set to 60. For the second set, our script finds the mean squared velocity at each energy in bins of 0.005 meV, on up to eight randomly shifted k-meshes.", "BoltzTraP2 interpolated the bands from 378 k-points that symmetry leaves distinct, and misses further points near the edges by about 2 meV. The crystal's lattice planes lie up to 13.9 Å apart, so each k-point near a band edge was put on a line of 16 across the zone, at right angles to those planes. As a check, the sums were repeated with lines of half as many, and with a Fourier series that is smoother from one line to the next, each time with other random shifts. That changes the given tables of Seebeck coefficients and conductivities by 2% or less, with a coefficient's size taken as at least 86 μV/K and at most 500.", "A null Seebeck coefficient at one doping is where the Fermi level would lie over 0.5 eV beyond the gap, which wasn't calculated."]}, "run_times": {"this_property": ["r²SCAN+SOC single point with band energies, 9 runs (24 atoms, 30 k-points): from 22 s (bands at 6 k-points) to 5.8 min (bands at 71 k-points) on 16 vCPUs, summing to 14 min.", "Gaussian-process model of a hybrid's correction to the bands, 3 runs: 2 s each on 4 vCPUs (AMD EPYC), summing to 6 s.", "HSE06+SOC single point with band energies, 5 runs (24 atoms, 18 k-points, bands at 6 k-points, light settings): 2.1 to 2.5 min each on 32 vCPUs (AMD EPYC), summing to 12 min.", "BoltzTraP2, band interpolation and Boltzmann transport, 3 runs (24 atoms, 24 bands): from 26 s (205 irreducible k-points) to 33 s (378 irreducible k-points) on 4 vCPUs (AMD EPYC), summing to 89 s.", "Together these used 10 vCPU-hours."]}}